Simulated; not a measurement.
{"formula": "Ni2Rh3Pt8", "space_group": "P-1", "property": "Bader charges", "method": {"name": "r²SCAN, with Bader's analysis of the density", "program": "our DFT code", "known_error": "In our tests on over 100 crystals, our DFT code's and VASP's mean charges of an element differed by 0.01 e in the median, and by about 0.3 e at most, in perchlorates, where our DFT code's match a calculation with all the electrons."}, "notes": ["Sites are numbered by element in the order of the structure's list, and are given only where an element's atoms differ by 0.05 e or more.", "A Bader charge is not an oxidation state: in a salt it's usually smaller, and in an alloy it also counts how the atoms share the space.", "Our own script averages the atoms' charges, and gives any maximum of the density on a bond between two like atoms of a non-metal or metalloid to those atoms.", "Electrons between the atoms, as in an electride, count as an atom's unless the density has a maximum there.", "The values leave out spin–orbit coupling.", "The remaining notes are on the crystal's structure and ground state.", "The magnetic orders were compared without spin–orbit coupling, which is strong on Rh, and can change which is lowest.", "r²SCAN can give a metal moments that are too large, or that the real one lacks, and can choose the wrong order."], "values": {"mean_charges_e": {"Ni": 0.49, "Rh": 0.17, "Pt": -0.19}, "charges_of_unlike_sites_e": {"Pt1": -0.16, "Pt2": -0.16, "Pt3": -0.22, "Pt4": -0.21}, "mean_basin_volumes_Å3": {"Ni": 10.2, "Rh": 13.7, "Pt": 15.7}}, "structure": {"cell": {"a": 4.725, "b": 6.114, "c": 7.216, "alpha": 94.73, "beta": 109, "gamma": 104.94}, "sites": [["Ni", "2i", 0.3861, 0.7697, 0.924], ["Rh", "1a", 0, 0, 0], ["Rh", "2i", 0.309, 0.6143, 0.5417], ["Pt", "2i", 0.0726, 0.158, 0.3818], ["Pt", "2i", 0.1571, 0.309, 0.773], ["Pt", "2i", 0.2327, 0.4595, 0.1523], ["Pt", "2i", 0.4577, 0.9281, 0.2962]], "relaxed_in": "r²SCAN", "starting_structure": "a calculated one from the Alexandria database"}, "ground_state": {"method": "r²SCAN", "program": "our DFT code", "energy_above_hull_meV_per_atom": 29, "magnetic_order": "ferromagnetic"}, "run_times": {"this_property": ["Our DFT code, r²SCAN single point with Bader charges (13 atoms, 528 k-points, spin-polarised): 6.0 min on 16 vCPUs (Intel Xeon)."]}}